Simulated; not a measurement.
{"formula": "Tl2PbUSe4", "space_group": "P2/m", "property": "effective masses", "method": {"name": "r²SCAN+rVV10 without spin–orbit coupling or phonons, as the bare bands' conductivity masses, averaged over each edge's carriers at 300 K", "program": "The DFT code and BoltzTraP2 26.3.1", "known_error": "We have no test on magnets or on f bands, whose masses depend strongly on the functional."}, "notes": ["A carrier's mass is the harmonic mean over directions.", "The distance to the next band is the least at one k-point, among the states within 0.1 eV of the edge.", "A density-of-states mass is that of one band with both spins which would hold as many carriers.", "The moments are held in their order, which a real crystal may have lost at 300 K. Another order, even of nearly the same energy, can halve or double a heavy mass.", "In reality an actinide's 5f bands are much changed by spin–orbit coupling and by correlation, which are left out, so the figures for any edge that is made of them are only a rough guide.", "Coordinates of k are in the reciprocal axes of the conventional cell.", "The remaining notes are on the crystal's structure and ground state.", "A partly filled 5f shell has several states in r²SCAN, and a calculation can end in one that is up to 0.1 eV per atom above the lowest, with another gap and another ranking of the magnetic orders.", "The ground state's moments on uranium are the spins alone, without the orbital moments that spin–orbit coupling brings. The real moments on uranium, and their order, may be quite different, or they may vanish.", "r²SCAN puts the filled 5f levels of uranium too high and the empty ones too low, so the real gap may be much wider than r²SCAN's. The ground state leaves out spin–orbit coupling, which may narrow or close its gap.", "r²SCAN+rVV10 can choose the wrong magnetic order, or give one to a crystal that really has none."], "caution": "Some of these results are doubtful; see the notes after them.", "values": {"electron_mass_mₑ": 1.6, "electron_masses_by_direction_mₑ": {"at 3° from [10−1]": 0.73, "along b": 2.5, "along [101]": 9.8}, "electron_density_of_states_mass_mₑ": 1.5, "effective_density_of_conduction_states_at_300_K_per_cm3": 4.8e+19, "conduction_bottom_at": "zone-boundary point k = (0, 0.5, 0)", "distance_to_the_next_conduction_band_of_its_spin_eV": 0.16, "distance_to_the_conduction_bottom_of_the_other_spin_eV": 0.61, "hole_mass_mₑ": 1.9, "hole_masses_by_direction_mₑ": {"along b": 0.69, "along [101]": 9.9, "at 5° from [10−1]": 48}, "hole_density_of_states_mass_mₑ": 3.4, "effective_density_of_valence_states_at_300_K_per_cm3": 1.5e+20, "valence_top_at": "zone-boundary point k = (0, 0, 0.5)", "distance_to_the_next_valence_band_of_its_spin_eV": 0.07, "distance_to_the_valence_top_of_the_other_spin_eV": 0.17}, "structure": {"cell": {"a": 7.447, "b": 4.288, "c": 7.924, "beta": 107.75}, "sites": [["Tl", "1a", 0, 0, 0], ["Tl", "1e", 0.5, 0.5, 0], ["Pb", "1f", 0, 0.5, 0.5], ["U", "1g", 0.5, 0, 0.5], ["Se", "2m", 0.2628, 0, 0.714], ["Se", "2n", 0.28, 0.5, 0.29]], "relaxed_in": "r²SCAN+rVV10", "starting_structure": "a calculated one from the Alexandria database"}, "ground_state": {"method": "r²SCAN+rVV10", "program": "dft", "energy_above_hull_meV_per_atom": 0, "magnetic_order": "ferromagnetic", "kind_of_order_is_decided_in_this_method": false}, "notes_on_the_results": {"notes": ["HSE06 puts the valence top at zone-boundary point k = (0.5, 0, −0.5), so the holes' masses may differ from these.", "The gap of these bands, 0.52 eV, is well under HSE06's, 1.40, so their edges may be other states than the real ones, or have other shapes.", "The remaining notes are on the crystal's structure and ground state.", "The magnetic order is undecided, since the states that were compared may fill their orbitals differently."]}, "run_times": {"this_property": ["r²SCAN+rVV10 single point with band energies, 5 runs (8 atoms, 168 k-points, spin-polarised): from 14 s (bands at 254 k-points) to 27 s (bands at 320 k-points) on 16 vCPUs, summing to 1.7 min.", "BoltzTraP2, band interpolation and Boltzmann transport (8 atoms, 7 bands, 580 irreducible k-points): 7 s on 4 vCPUs (Intel Xeon).", "Together these used 27 vCPU-minutes."]}}